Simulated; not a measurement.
{"formula": "Ti4CoNiP2", "space_group": "Pm", "property": "plasma frequency and Fermi velocity", "method": {"name": "r²SCAN", "program": "The DFT code and BoltzTraP2 26.3.1", "known_error": "In our tests on 28 metals, its plasma frequencies missed the measured ones by 13% in the median and were mostly too high, most of all in the magnets Fe and FeSn, at 1.7 and 2.6 times the measured."}, "notes": ["BoltzTraP2 interpolated the bands from 494 irreducible k-points. The sums over the Fermi surface are at 300 K, without spin–orbit coupling. The plasma frequency is Drude's, unscreened. All electrons are taken to have one mean free path λ, which isn't calculated. Correlations that make electrons heavier are left out.", "The remaining notes are on the crystal's structure and ground state.", "r²SCAN puts the magnetic metals Cr, Fe and Co too low in energy beside many of their compounds, so one that has been made can seem unstable, most of all where that element is among its competing phases."], "values": {"plasma_frequency_eV": 3.1, "rms_fermi_velocity_1e5_m_per_s": 2.89, "resistivity_times_mean_free_path_1e-16_ohm_m2": 15.6, "lowest_plasma_frequency_eV": 2.22, "highest_plasma_frequency_eV": 3.84, "resistivity_times_mean_free_path_along_best_axis_1e-16_ohm_m2": 10.8, "resistivity_times_mean_free_path_along_worst_axis_1e-16_ohm_m2": 27.8}, "structure": {"cell": {"a": 4.885, "b": 3.462, "c": 6.945, "beta": 109.65}, "sites": [["Ti", "1a", 0, 0, 0], ["Ti", "1a", 0.4865, 0, 0.5006], ["Ti", "1b", 0.0653, 0.5, 0.6537], ["Ti", "1b", 0.5496, 0.5, 0.1379], ["Co", "1a", 0.4108, 0, 0.8738], ["Ni", "1b", 0.1365, 0.5, 0.2819], ["P", "1a", 0.9105, 0, 0.3656], ["P", "1b", 0.6387, 0.5, 0.7833]], "relaxed_in": "r²SCAN", "starting_structure": "a calculated one from the Open Quantum Materials Database"}, "ground_state": {"method": "r²SCAN", "program": "dft", "energy_above_hull_meV_per_atom": 73, "magnetic_order": "none"}, "notes_on_the_results": {"notes": ["The plasma frequency is 3.84 eV along b, 3.02 at 4° from the normal to the bc plane and 2.22 at 4° from c, with a root mean square of 3.10. On their own k-mesh, these sums have 0.61 states per eV and atom at the Fermi level.", "The resistivity times λ is 10.8 × 10⁻¹⁶ Ω m² along b, 15.8 at 5° from the normal to the bc plane and 27.8 at 5° from c, with a harmonic mean of 15.6."]}, "run_times": {"this_property": ["r²SCAN single point with band energies, 3 runs (8 atoms, 384 k-points): from 12 s (bands at 320 k-points) to 14 s (bands at 180 k-points) on 16 vCPUs (AMD EPYC), summing to 39 s.", "BoltzTraP2, band interpolation and Boltzmann transport, 2 runs (8 atoms, 6 bands): 3 s (180 irreducible k-points) and 4 s (494 irreducible k-points) on 4 vCPUs (Intel Xeon).", "Together these used 11 vCPU-minutes."]}}